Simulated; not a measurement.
{"formula": "Ba2CaPd3Bi4", "space_group": "P-4m2", "property": "orbital make-up of the electronic states", "method": {"name": "r²SCAN+rVV10, with Löwdin's projections of the states", "program": "our DFT code", "known_error": "In our tests on 61 crystals, our DFT code and VASP agreed within 0.05 eV on a centre and 1 point on a share nine times in ten, but another choice of orbitals often changes a share by 10 to 60% of itself, and typically moves a centre by 0.1 eV, or by 0.3 for an early metal's d and 0.7 for a metal's p."}, "notes": ["Our DFT code projects the states on free atoms' orbitals, made orthogonal by Löwdin's method, and our own script averages over energy, so counts and shares are approximate.", "A shell's centre is the mean energy of the middle 80% of its filled states, over all its element's atoms, and its marks are the means around their 10% and 90% points. Its count includes its share of the bonds, so a formally empty shell has one too.", "Energies are from the Fermi level, and states are counted down to −12 eV, or −17 for Ba 5p, Bi 6s and Bi 6p. A shell may have gaps between its marks, so its centre is a mean and needn't be a level. Weight in a distant band can pull a mark far out, and the centre too.", "Densities of states are of both spins, and are converged to about 5%, except beside narrow peaks and in dips. Those at the Fermi level are averaged over about 0.1 eV, so beside a steep edge they take in its tail.", "The rest of the states lies in shells that aren't named, such as most elements' outer s, or in no orbital, as between the atoms. Most metals' empty p shells aren't projected on, so their neighbours' counts and shares take in part of that weight.", "The empty d shells of Ba and Ca are projected on for the shares, and not for the counts.", "The d shells of Ba and Ca are wide enough to take in part of the neighbours' states, so their weight at the Fermi level can be too high.", "These states are calculated without spin–orbit coupling, which would split Ba 5p and Bi 6p."], "structure": {"cell": {"a": 4.841, "c": 12.039}, "sites": [["Ba", "2g", 0, 0.5, 0.2638], ["Ca", "1a", 0, 0, 0], ["Pd", "1b", 0.5, 0.5, 0], ["Pd", "2g", 0, 0.5, 0.6164], ["Bi", "1c", 0.5, 0.5, 0.5], ["Bi", "1d", 0, 0, 0.5], ["Bi", "2g", 0, 0.5, 0.8468]], "relaxed_in": "r²SCAN+rVV10", "starting_structure": "a calculated one from the Alexandria database"}, "values": {"filled_shells": {"Ba 5p": {"electrons_per_atom": 6.0, "centre_eV": -13.74, "lower_mark_eV": -13.9, "upper_mark_eV": -13.2}, "Pd 4d": {"electrons_per_atom": 9.4, "centre_eV": -2.71, "lower_mark_eV": -4.0, "upper_mark_eV": -1.3}, "Bi 6s": {"electrons_per_atom": 1.8, "centre_eV": -10.84, "lower_mark_eV": -12.2, "upper_mark_eV": -6.9}, "Bi 6p": {"electrons_per_atom": 3.9, "centre_eV": -2.4, "lower_mark_eV": -4.8, "upper_mark_eV": -0.6}}, "states_at_the_fermi_level_per_eV_per_atom": 0.45, "mean_states_per_eV_per_atom_in_ranges_from_the_fermi_level": {"−1.5 to 0 eV": 0.72, "−0.3 to 0 eV": 0.4, "0 to 0.3 eV": 0.48, "0 to 1.5 eV": 0.25}, "shares_at_the_fermi_level_percent": {"Bi 6p": 48, "Pd 4d": 25, "Ba 5d": 12, "Ca 3d": 7, "Bi 6s": 2, "the rest": 6}, "states_at_the_fermi_level_per_eV_per_atom_of_its_element": {"Ba 5d": 0.27, "Ca 3d": 0.33, "Pd 4d": 0.38, "Bi 6s": 0.026, "Bi 6p": 0.54}}, "ground_state": {"method": "r²SCAN+rVV10", "program": "our DFT code", "energy_above_hull_meV_per_atom": 57, "magnetic_order": "none"}, "notes_on_the_results": {"notes": ["Within 1.5 eV of the Fermi level the density of states, per eV and atom and averaged over about 0.1 eV, is highest (0.98) at −1.35 eV. Within 1.5 eV of the Fermi level it is lowest (0.13) at +1.10 eV."]}, "run_times": {"this_property": ["Our DFT code, r²SCAN+rVV10 single point with density of states, 2 runs (10 atoms, 192 k-points, 1,176-point k-mesh for the density of states): 52 to 61 s each on 16 vCPUs (AMD EPYC).", "Of these, the runs added for the analysis of the shells (methods run: r²SCAN+rVV10) used 14 vCPU-minutes.", "Of these, the runs added for the analysis of the Fermi level (methods run: r²SCAN+rVV10) used 16 vCPU-minutes.", "A calculation may also rest on runs that weren't added for it."]}}